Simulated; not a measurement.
{"material": "Pnma Ni₂Si(100) on Fd-3m YNi₂(100)", "family": "joints between two conductors", "design": {"substrate": "YNi2", "film": "Ni2Si", "fit": 1}, "method": "One abrupt interface between two stoichiometric slabs in vacuum, at 0 K, with the film strained to the substrate. Indices are on the axes of each space group's standard setting. Each crystal was relaxed beforehand in r²SCAN+rVV10 in VASP. The learned potential PET-MAD ranked its faces and endings, and with D3 chose the arrangement, and but for magnetic metals and some other magnets set the film's thinning and inner displacements and each slab's far face, which DFT holds as they are. r²SCAN+rVV10 in our DFT code (PAW, 480 eV, dipole correction) relaxed up to 6 Å on each side of the interface, and the same atoms of each slab alone, for up to three pairs of endings. The values are those of the pair with the highest work of separation less the cost of its two cuts, which is the potential's less what the bare slabs gain in DFT.", "check_against_measurements": {"summary": "The works were compared with published values for 30 pairs. The 6 pairs of solid elements, whose values rest on estimated surface energies, were 0.27 J/m² off (root mean square), but the 24 of a metal on a carbide, nitride or boride, mostly measured as liquid drops and then raised by 28% (the median by which the solid metals' calculated surface energies exceed their liquids' measured surface tensions), were 1.3 J/m² too high on average, and their differences hardly beat predicting none (1.15 against 1.26 J/m²). The work functions of 41 faces, nearly all of elements, were 0.31 eV off, and 0.11 eV too low on average. Works between other compounds, and the distance, are unchecked. About a fifth of the library was added after this comparison: most of its magnets, ordered alloys and semimetals, every crystal of over 24 atoms, and those with Pr, Nd or a noble gas.", "properties": {"work of separation": {"bar": "missed, with an error in a change of 1.18 J/m², against a bar of 0.45 and 1.44 for predicting no change", "least_change_taken_as_resolved": "1.45 J/m²"}, "contact potential": {"bar": "missed, with an error in a change of 0.41 eV, against a bar of 0.30 and 0.82 for predicting no change", "least_change_taken_as_resolved": "0.45 eV"}}}, "warnings": ["Nothing tests whether the two crystals would react, or whether this interface could be grown. Other faces, endings or oxygen contents can give very different values."], "caution": "Some of these results are doubtful; see the notes after them.", "substrate": {"formula": "YNi2", "space_group": "Fd-3m", "lattice_lengths_A": [7.101, 7.101, 7.101], "face": "(100)", "cells_in_the_ending": 1, "outer_planes_before_relaxing": "Y, Ni₂ at 0.9 Å, Y at 1.8 Å, Ni₂ at 2.7 Å", "bare_work_function_eV": 2.8}, "film": {"formula": "Ni2Si", "space_group": "Pnma", "lattice_lengths_A": [4.913, 3.698, 6.996], "face": "(100)", "cells_in_the_ending": 1, "outer_planes_before_relaxing": "Ni, Ni at 0.4 Å, NiSi at 1.1 Å, NiSi at 1.7 Å", "note": "The lattice lengths are the unstrained crystal's, and the bare levels the strained film's.", "bare_work_function_eV": 4.63}, "fit": "2 cells of Ni₂Si(100) on 2 of YNi₂(100), with [010] along [001], in 50.4 Å² and 102 atoms; the film is strained by +1.5% and −4.0% in the plane and +2.0% along its normal", "values": {"work_of_separation_J_per_m2": 3.78, "shortest_distance_across_A": 2.27, "contact_potential_eV": 1.82}, "standard_errors": {"work_of_separation_J_per_m2": 0.03, "contact_potential_eV": 0.58, "shortest_distance_across_A": 0.04}, "definitions": {"work_of_separation_J_per_m2": "The energy to part the interface into two relaxed slabs, with the film still strained.", "shortest_distance_across_A": "The shortest distance between an atom of the substrate and one of the film.", "contact_potential_eV": "The film's work function less the substrate's, on the bare faces that join.", "standard_errors": "Rough allowances for tied endings, a field in a slab, charge in r²SCAN's bands or a semimetal's gap on the k-mesh. They aren't statistical, and leave out the method's own error."}, "search": ["the learned potential PET-MAD, with D3's dispersion, relaxed 96 placings of 6 pairs of endings, and has a work of separation of 4.08 J/m² for this one", "YNi₂ ends, before relaxing and in one cell of its face, in Y, Ni₂ at 0.9 Å, Y at 1.8 Å, Ni₂ at 2.7 Å", "Ni₂Si ends, before relaxing and in one cell of its face, in Ni, Ni at 0.4 Å, NiSi at 1.1 Å, NiSi at 1.7 Å"], "other_endings": ["in the same DFT with YNi₂ ending in Ni₂, Y at 0.9 Å, Ni₂ at 1.8 Å, Y at 2.7 Å and Ni₂Si ending in NiSi, NiSi at 0.7 Å, Ni at 1.4 Å, Ni at 1.8 Å, which ranks 0.11 J/m² behind: contact potential +0.83 eV and work of separation 3.75 J/m² (its joined cell's furthest atom, of Y, moved 1.01 Å)", "in the same DFT with YNi₂ ending in Ni₂, Y at 0.9 Å, Ni₂ at 1.8 Å, Y at 2.7 Å, which ranks 0.14 J/m² behind: contact potential +0.66 eV and work of separation 3.71 J/m² (its joined cell's furthest atom, of Ni, moved 2.07 Å; less sure, for a rearranged joined cell)", "another pair of endings ties with the first, in this ranking or in the potential's alone, so its values could have come first"], "bonding": "shortest distance across 2.27 Å (Ni–Ni, the film's atom first); contacts within 1.17 times their covalent radii and 0.7 Å of both atoms' shortest: Ni–Ni 11.9 per nm² at 2.27–2.84 Å, Si–Ni 2.0 per nm² at 2.39 Å, Ni–Y 23.8 per nm² at 2.68–3.16 Å, Si–Y 11.9 per nm² at 2.81–3.27 Å", "structure": {"cell_A": [[5.021, 5.021, 0.0], [-5.021, 5.021, 0.0], [0.0, 0.0, 38.4]], "symbols": "Ni Ni Y Ni Ni Y Ni Ni Y Ni Ni Y Ni Ni Y Ni Ni Y Ni Ni Y Ni Ni Y Ni Ni Y Ni Ni Y Ni Ni Y Ni Ni Y Ni Ni Y Ni Ni Y Ni Si Si Ni Ni Ni Ni Si Si Ni Ni Ni Ni Si Si Ni Ni Ni Ni Si Si Ni Ni Ni Ni Si Si Ni Ni Ni Ni Si Si Ni Ni Ni Ni Si Si Ni Ni Ni Ni Si Si Ni Ni Ni Ni Si Si Ni Ni Ni Ni Si Si Ni Ni Ni", "substrate_atoms": 42, "positions_from_the_learned_potential_A": [[-2.51, 6.26, 7.34], [2.51, 3.79, 7.34], [-5.02, 5.02, 7.65], [1.23, 2.51, 8.92], [-1.23, 7.53, 8.91], [-2.51, 5.02, 9.71], [0.0, 3.78, 10.61], [0.0, 1.24, 10.61], [-2.51, 7.53, 11.49], [-1.26, 5.02, 12.38], [-3.77, 5.02, 12.38], [0.0, 2.5, 13.25], [-2.5, 6.28, 14.16], [2.53, 3.77, 14.12], [0.04, 10.0, 15.01], [1.28, 2.54, 15.85], [-1.25, 7.54, 15.97], [-2.52, 5.09, 16.95], [-0.03, 3.7, 17.54], [0.07, 1.25, 17.42], [2.62, 2.66, 18.92], [2.51, 6.26, 7.34], [-2.51, 3.79, 7.34], [0.0, 5.02, 7.65], [1.23, 7.53, 8.92], [-1.23, 2.51, 8.91], [2.51, 5.02, 9.71], [0.0, 8.8, 10.61], [0.0, 6.26, 10.61], [2.51, 7.53, 11.49], [3.77, 5.02, 12.38], [1.26, 5.02, 12.38], [-0.0, 7.52, 13.25], [2.49, 6.27, 14.14], [-2.53, 3.77, 14.15], [-0.03, 5.02, 15.04], [1.25, 7.51, 15.94], [-1.27, 2.5, 15.81], [2.55, 4.91, 16.74], [0.11, 8.76, 17.88], [-0.03, 6.27, 17.68], [-2.29, 2.37, 18.45], [0.29, 5.16, 31.06], [-1.32, 6.77, 31.04], [-0.08, 3.03, 30.64], [-3.48, 6.43, 30.47], [-1.79, 4.74, 29.89], [1.73, 3.72, 29.45], [-1.56, 7.01, 28.74], [0.09, 5.37, 28.71], [1.33, 1.62, 28.2], [-0.3, 3.24, 28.04], [-2.04, 4.98, 27.39], [2.09, 3.36, 26.94], [0.33, 5.12, 26.38], [-1.29, 6.75, 26.15], [-0.04, 2.98, 25.76], [-3.44, 6.38, 25.54], [-1.67, 4.58, 24.96], [1.7, 3.74, 24.48], [-1.56, 7.02, 23.89], [0.06, 5.38, 23.75], [1.31, 1.6, 23.24], [-0.29, 3.26, 23.01], [-2.08, 4.94, 22.52], [2.02, 3.42, 21.94], [0.3, 5.16, 21.52], [-1.34, 6.77, 21.41], [-0.03, 3.04, 20.52], [-3.48, 6.23, 20.93], [-1.51, 4.9, 19.82], [0.98, 4.82, 19.25], [-2.22, 2.65, 31.06], [-3.83, 4.26, 31.04], [2.43, 5.54, 30.64], [-0.97, 8.94, 30.47], [0.72, 7.25, 29.89], [-0.78, 1.21, 29.45], [-4.07, 4.5, 28.74], [-2.42, 2.86, 28.71], [3.84, 4.13, 28.2], [2.21, 5.75, 28.04], [0.47, 7.49, 27.39], [-0.42, 0.85, 26.94], [-2.18, 2.61, 26.38], [-3.8, 4.24, 26.15], [2.47, 5.49, 25.76], [-0.93, 8.89, 25.54], [0.87, 7.12, 24.96], [-0.83, 1.27, 24.49], [-4.07, 4.5, 23.92], [-2.42, 2.87, 23.61], [3.85, 4.14, 23.22], [2.19, 5.74, 23.07], [0.53, 7.53, 22.53], [-0.59, 1.04, 22.06], [-2.27, 2.75, 21.25], [-3.76, 4.27, 19.88], [2.52, 5.47, 20.74], [-0.75, 8.93, 20.94], [0.49, 7.08, 20.0], [-0.46, 0.85, 19.62]], "relaxed_positions_A": [[-2.51, 6.26, 7.34], [2.51, 3.79, 7.34], [-5.02, 5.02, 7.65], [1.23, 2.51, 8.92], [-1.23, 7.53, 8.91], [-2.51, 5.02, 9.71], [0.0, 3.78, 10.61], [0.0, 1.24, 10.61], [-2.51, 7.53, 11.49], [-1.26, 5.02, 12.38], [-3.77, 5.02, 12.38], [0.0, 2.5, 13.25], [-2.49, 6.28, 14.16], [2.53, 3.77, 14.12], [0.06, 10.0, 15.05], [1.27, 2.53, 15.85], [-1.26, 7.55, 15.98], [-2.54, 5.13, 17.01], [-0.02, 3.71, 17.54], [0.03, 1.28, 17.44], [2.63, 2.72, 19.0], [2.51, 6.26, 7.34], [-2.51, 3.79, 7.34], [0.0, 5.02, 7.65], [1.23, 7.53, 8.92], [-1.23, 2.51, 8.91], [2.51, 5.02, 9.71], [0.0, 8.8, 10.61], [0.0, 6.26, 10.61], [2.51, 7.53, 11.49], [3.77, 5.02, 12.38], [1.26, 5.02, 12.38], [0.0, 7.52, 13.24], [2.48, 6.27, 14.14], [-2.54, 3.77, 14.16], [-0.07, 5.03, 15.05], [1.24, 7.52, 15.96], [-1.28, 2.51, 15.81], [2.53, 4.9, 16.73], [0.1, 8.76, 17.89], [-0.04, 6.29, 17.69], [-2.31, 2.37, 18.45], [0.33, 5.13, 31.18], [-1.28, 6.74, 31.16], [-0.05, 3.0, 30.75], [-3.45, 6.4, 30.59], [-1.76, 4.71, 30.01], [1.77, 3.69, 29.56], [-1.52, 6.98, 28.85], [0.12, 5.34, 28.82], [1.36, 1.59, 28.31], [-0.27, 3.21, 28.15], [-2.01, 4.95, 27.5], [2.13, 3.33, 27.05], [0.36, 5.09, 26.5], [-1.26, 6.72, 26.26], [-0.01, 2.96, 25.88], [-3.41, 6.35, 25.65], [-1.61, 4.53, 25.03], [1.69, 3.76, 24.56], [-1.55, 7.01, 24.0], [0.06, 5.39, 23.75], [1.33, 1.58, 23.33], [-0.26, 3.25, 23.04], [-2.08, 4.94, 22.58], [2.07, 3.39, 22.03], [0.33, 5.14, 21.54], [-1.32, 6.76, 21.45], [-0.04, 3.04, 20.57], [-3.47, 6.23, 20.99], [-1.52, 4.89, 19.86], [0.97, 4.84, 19.25], [-2.18, 2.62, 31.18], [-3.8, 4.23, 31.16], [2.46, 5.51, 30.75], [-0.94, 8.91, 30.59], [0.75, 7.22, 30.01], [-0.74, 1.18, 29.56], [-4.03, 4.47, 28.85], [-2.39, 2.83, 28.82], [3.87, 4.1, 28.31], [2.24, 5.72, 28.15], [0.5, 7.46, 27.5], [-0.38, 0.82, 27.05], [-2.15, 2.58, 26.5], [-3.77, 4.21, 26.26], [2.5, 5.47, 25.88], [-0.9, 8.86, 25.65], [0.93, 7.07, 25.04], [-0.84, 1.29, 24.56], [-4.05, 4.49, 24.03], [-2.42, 2.87, 23.61], [3.89, 4.13, 23.32], [2.21, 5.72, 23.11], [0.52, 7.52, 22.6], [-0.55, 0.99, 22.13], [-2.27, 2.72, 21.27], [-3.76, 4.28, 19.9], [2.52, 5.46, 20.76], [-0.73, 8.92, 21.0], [0.51, 7.07, 20.04], [-0.46, 0.86, 19.67]], "largest_force_eV_per_A": 0.061}, "notes_on_the_results": {"warnings": ["The joined cell has rearranged, moving an atom of Ni in Ni₂Si by 1.4 Å, and another search could end elsewhere.", "Alone, the slab of YNi₂ has rearranged, moving an atom of Y by 2.3 Å. Its bare levels are that slab's, and the work is measured against it."]}, "run_times": ["structure search with the learned potential PET-MAD and D3 (102 atoms): 361 s on 16 vCPUs (AMD EPYC).", "r²SCAN+rVV10 relaxation of a slab in our DFT code, 7 runs (42 to 102 atoms): 38 to 292 s each on 16 vCPUs (AMD EPYC, Intel Xeon).", "r²SCAN+rVV10 single point of a slab in our DFT code, 7 runs (42 to 102 atoms): 71 to 702 s each on 16 vCPUs (AMD EPYC, Intel Xeon)."]}